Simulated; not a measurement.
{"formula": "La2ZnSnS5", "space_group": "Cmc2_1", "property": "effective masses", "method": {"name": "r²SCAN without spin–orbit coupling or phonons, as the bare bands' conductivity masses, averaged over each edge's carriers at 300 K", "program": "The DFT code and BoltzTraP2 26.3.1", "known_error": "In our tests against HSE06 with spin–orbit coupling, r²SCAN's mean masses were 8% off for the electrons of 12 semiconductors and 13% off for the holes of nine, which were mostly too light."}, "notes": ["A carrier's mass is the harmonic mean over directions.", "The distance to the next band is the least at one k-point, among the states within 0.1 eV of the edge.", "Coordinates of k are in the reciprocal axes of the conventional cell."], "structure": {"cell": {"a": 4.027, "b": 17.58, "c": 11.782}, "sites": [["La", "4a", 0, 0.1093, 0], ["La", "4a", 0, 0.1255, 0.38], ["Zn", "4a", 0, 0.4478, 0.2332], ["Sn", "4a", 0, 0.2056, 0.6729], ["S", "4a", 0, 0.0409, 0.6325], ["S", "4a", 0, 0.2869, 0.004], ["S", "4a", 0, 0.3255, 0.3396], ["S", "4a", 0, 0.3623, 0.6848], ["S", "4a", 0, 0.4937, 0.9102]], "relaxed_in": "r²SCAN", "starting_structure": "a calculated one from the Alexandria database"}, "values": {"electron_mass_mₑ": 1.1, "electron_masses_by_direction_mₑ": {"along a": 0.68, "along c": 1.3, "along b": 1.9}, "electron_density_of_states_mass_mₑ": 1.3, "effective_density_of_conduction_states_at_300_K_per_cm3": 3.6e+19, "conduction_bottom_at": "zone-boundary point k = (0, 1, 0)", "distance_to_the_next_conduction_band_eV": 0.26, "hole_mass_mₑ": 1.0, "hole_masses_by_direction_mₑ": {"along c": 0.85, "along a": 1.1, "along b": 1.2}, "hole_density_of_states_mass_mₑ": 1.5, "effective_density_of_valence_states_at_300_K_per_cm3": 4.8e+19, "valence_top_at": "near k = (0.29, 1, 0)", "distance_to_the_next_valence_band_eV": 0.24}, "ground_state": {"method": "r²SCAN", "program": "dft", "energy_above_hull_meV_per_atom": 83, "magnetic_order": "none"}, "notes_on_the_results": {"notes": ["The remaining notes are on the crystal's structure and ground state.", "At its size, the gap in r²SCAN is typically 20 to 40% too narrow, by our tests, and can be under half the real one."]}, "run_times": {"this_property": ["r²SCAN single point with band energies, 6 runs (18 atoms, 81 k-points): from 15 s (bands at 43 k-points) to 75 s (bands at 320 k-points) on 16 vCPUs (AMD EPYC), summing to 4.3 min.", "r²SCAN single point with band energies (18 atoms, 81 k-points, bands at 1 k-point): 28 s on 4 vCPUs (AMD EPYC).", "BoltzTraP2, band interpolation and Boltzmann transport (18 atoms, 4 bands, 463 irreducible k-points): 10 s on 4 vCPUs (AMD EPYC).", "Together these used 72 vCPU-minutes."]}}